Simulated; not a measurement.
{"formula": "VCrRuGe", "space_group": "F-43m", "property": "Bader charges", "method": {"name": "r²SCAN, with Bader's analysis of the density", "program": "our DFT code", "known_error": "In our tests on over 100 crystals, our DFT code's and VASP's mean charges of an element differed by 0.01 e in the median, and by about 0.3 e at most, in perchlorates, where our DFT code's match a calculation with all the electrons."}, "notes": ["A Bader charge is not an oxidation state: in a salt it's usually smaller, and in an alloy it also counts how the atoms share the space.", "Our own script averages the atoms' charges, and gives any maximum of the density on a bond between two like atoms of a non-metal or metalloid to those atoms.", "Electrons between the atoms, as in an electride, count as an atom's unless the density has a maximum there.", "The remaining notes are on the crystal's structure and ground state.", "r²SCAN puts the magnetic metals Cr, Fe and Co too low in energy beside many of their compounds, so one that has been made can seem unstable, most of all where that element is among its competing phases.", "r²SCAN can give a metal moments that are too large, or that the real one lacks, and can choose the wrong order."], "structure": {"cell": {"a": 5.942}, "sites": [["V", "4a", 0, 0, 0], ["Cr", "4c", 0.25, 0.25, 0.25], ["Ru", "4d", 0.75, 0.75, 0.75], ["Ge", "4b", 0.5, 0.5, 0.5]], "relaxed_in": "r²SCAN", "starting_structure": "a calculated one from the Open Quantum Materials Database"}, "values": {"mean_charges_e": {"V": 0.93, "Cr": 0.38, "Ru": -1.0, "Ge": -0.31}, "mean_basin_volumes_Å3": {"V": 9.9, "Cr": 11.2, "Ru": 17.1, "Ge": 14.3}}, "ground_state": {"method": "r²SCAN", "program": "our DFT code", "energy_above_hull_meV_per_atom": 59, "magnetic_order": "ferrimagnetic"}, "run_times": {"this_property": ["Our DFT code, r²SCAN single point with Bader charges (4 atoms, 16×16×16 k-mesh, spin-polarised): 53 s on 4 vCPUs (AMD EPYC)."]}}